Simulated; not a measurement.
{"formula": "ErCo2B2", "space_group": "I4/mmm", "property": "surface energy and work function", "of": {"face": "(1 0 3)", "termination": "Co, with B at 0.46 Å beneath it as cut"}, "method": {"name": "r²SCAN on a slab", "program": "our DFT code", "known_error": "In our r²SCAN tests, work functions were 0.2 eV too low on average and up to 0.7 (37 faces of 16 crystals), and five elements' mean surface energies within 21% of measurement; compounds' are untested."}, "notes": ["The slab has no spin, so any moment that Co would take up at the face is left out.", "The surface stress is rough: in our test on one face of a metal, it went from 0.8 to 1.9 N/m with the mesh and the thickness.", "The slab is bare and stoichiometric. A learned potential (PET-OMat) chose its cut and starting positions, from which r²SCAN relaxed it. A reconstruction may have been missed, and no other thickness was tried.", "The remaining notes are on the crystal's structure and ground state.", "Er is calculated as trivalent, with its 4f electrons held in the core, so their moment and levels are left out. Its PAW file is pslibrary's, regenerated with an added f projector that was set by agreement with VASP."], "caution": "Some of these results are doubtful; see the notes after them.", "values": {"surface_energy_J_per_m2": 2.28, "work_function_eV": 3.97, "tensile_surface_stress_averaged_over_directions_N_per_m": 1.7, "outer_atoms_move_out_from_slab_middle_A": {"Co": -0.18}}, "structure": {"cell": {"a": 3.518, "c": 9.193}, "sites": [["Er", "2a", 0, 0, 0], ["Co", "4d", 0, 0.5, 0.25], ["B", "4e", 0, 0, 0.3501]], "relaxed_in": "r²SCAN", "starting_structure": "a calculated one from the Materials Project", "slab": {"atoms": 30, "thickness_A": 13.9, "surface_cell": {"a": 3.52, "b": 7.22, "gamma": 104.1}}}, "ground_state": {"method": "r²SCAN", "program": "our DFT code", "energy_above_hull_meV_per_atom": 0, "magnetic_order_without_4f_moments": "none"}, "notes_on_the_results": {"notes": ["Those differ slightly, which adds to the error of any difference between the runs, and can by itself fail a check.", "The cut breaks 24.4 Er–Co (2.89 Å), 16.2 Er–B (2.84 Å), 8.1 Co–B (1.98 Å), 8.1 Co–Co (2.49 Å) and 4.1 Er–Er (3.52 Å) bonds per nm², for the two new faces together.", "The remaining notes are on the crystal's structure and ground state.", "Learned potentials relaxed some other structures of this formula and put them higher, and DFT didn't calculate them, so one may still be lower."]}, "run_times": {"this_property": ["The learned potential PET-OMat, first guess at the structure, which DFT may not use (5 atoms): 8 s on 4 vCPUs (AMD EPYC).", "The learned potential PET-OMat, screening and relaxations of candidate slabs, 3 runs (at most 112 atoms): from 44 s (1 face) to 3.7 min (12 faces) on 16 vCPUs (AMD EPYC), summing to 5.7 min.", "Our DFT code, r²SCAN relaxation in a fixed cell, 5 runs (cell with vacuum): from 21 s (15 atoms, 121 k-points, 5 steps) to 73 s (50 atoms, 44 k-points, 5 steps) on 16 vCPUs (AMD EPYC), summing to 4.1 min.", "Our DFT code, r²SCAN single point, 4 runs: from 33 s (5 atoms, 3,840 k-points) to 48 s (5 atoms, 3,712 k-points) on 4 vCPUs (AMD EPYC), summing to 2.8 min.", "Our DFT code, r²SCAN single point, 5 runs: from 17 s (10 atoms, 1,815 k-points) to 79 s (50 atoms, 96 k-points, cell with vacuum) on 16 vCPUs (AMD EPYC), summing to 3.6 min.", "Our DFT code, r²SCAN single point (30 atoms, 121 k-points, cell with vacuum): 81 s on 16 vCPUs (AMD EPYC).", "Together these used 4.1 vCPU-hours.", "These runs were for 5 cuts of its faces together."]}}